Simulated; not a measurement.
{"formula": "CaMn(SeO4)2", "space_group": "R-3", "property": "Bader charges", "method": {"name": "r²SCAN+U (U = 1.7 eV on Mn), with Bader's analysis of the density", "program": "our DFT code", "known_error": "In our tests on over 100 crystals, our DFT code's and VASP's mean charges of an element differed by 0.01 e in the median, and by about 0.3 e at most, in perchlorates, where our DFT code's match a calculation with all the electrons."}, "notes": ["A Bader charge is not an oxidation state: in a salt it's usually smaller, and in an alloy it also counts how the atoms share the space.", "Our own script averages the atoms' charges, and gives any maximum of the density on a bond between two like atoms of a non-metal or metalloid to those atoms.", "The remaining notes are on the crystal's structure and ground state.", "In our tests on oxides of divalent Mn or Ni, the gap in r²SCAN with a U was mostly too narrow, by up to 1.8 eV.", "r²SCAN+U can choose the wrong magnetic order, or give one to a crystal that really has none."], "caution": "The crystal's structure or ground state is in some doubt; see the notes after the results.", "values": {"mean_charges_e": {"Ca": 1.71, "Mn": 1.63, "Se": 2.93, "O": -1.15}, "mean_basin_volumes_Å3": {"Ca": 13.4, "Mn": 10.0, "Se": 8.0, "O": 14.0}}, "structure": {"cell": {"a": 4.966, "c": 21.238}, "sites": [["Ca", "3a", 0, 0, 0], ["Mn", "3b", 0, 0, 0.5], ["Se", "6c", 0, 0, 0.2509], ["O", "6c", 0, 0, 0.3283], ["O", "18f", -0.0181, 0.3084, 0.2284]], "relaxed_in": "r²SCAN+U (U = 1.7 eV on Mn)", "starting_structure": "a guess, made by putting other elements into a known structure and scaling its cell"}, "ground_state": {"method": "r²SCAN+U", "program": "our DFT code", "energy_above_hull_meV_per_atom": 125, "magnetic_order": "ferromagnetic", "kind_of_order_is_decided_in_this_method": false}, "notes_on_the_results": {"notes": ["The remaining notes are on the crystal's structure and ground state.", "The magnetic order is undecided, since the lowest states are too close to rank with confidence.", "The gap depends on the order: in r²SCAN+U and on the same k-points, another state, with opposed spins and no net moment, has a gap that is 0.13 eV wider."]}, "run_times": {"this_property": ["Our DFT code, r²SCAN+U single point with Bader charges (12 atoms, 256 k-points, spin-polarised): 15 s on 16 vCPUs (AMD EPYC)."]}}